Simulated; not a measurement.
{"formula": "Co", "space_group": "P6_3/mmc", "property": "the elastic constants, and the bulk, shear and Young's moduli", "method": {"name": "small strains, starting from the crystal as relaxed in PBE", "program": "our DFT code", "run_in": "PBE", "as_run": ["Our DFT code strained the relaxed crystal, in PBE."], "in_general": "The cell is strained slightly along each independent direction, its atoms are relaxed, and the elastic constants are read from the stresses, in the ground state's own method and magnetic order. The moduli are Hill's means for a dense polycrystal at 0 K. They say how a perfect crystal gives at first, and nothing of when it yields or breaks. Our DFT code, VASP or ABINIT gives the forces and stresses, and our own scripts fit the constants to them. Outside our DFT code they also relax the atoms, and they correct VASP's stress for its cutoff."}, "notes": ["Our DFT code strained the relaxed crystal, in PBE."], "values": {"bulk_modulus_in_GPa": 215, "shear_modulus_in_GPa": 105, "Young's_modulus_in_GPa": 270}, "structure": {"cell": {"a": 2.494, "c": 4.032}, "sites": [["Co", "2c", "1/3", "2/3", 0.25]], "relaxed_in": "PBE", "starting_structure": "a measured one from the Crystallography Open Database"}, "notes_on_the_results": {"notes": ["Elastic constants in GPa (atoms relaxed under strains of about 2%, x along a and y in the plane of a and b): C₁₁ = 362, C₁₂ = 171, C₁₃ = 114, C₃₃ = 410, C₄₄ = 95.6.", "A polycrystal, by Hill's mean: bulk modulus 215 GPa, shear modulus 105 GPa, Young's modulus 270 GPa, Poisson's ratio 0.29."]}, "run_times": {"this_calculation": ["Our DFT code, PBE relaxation in a fixed cell for the elastic constants, 5 runs (2 atoms, 21,780 k-points, spin-polarised): from 6 s (1 step) to 2.2 min (4 steps) on 16 vCPUs, summing to 4.4 min."]}}